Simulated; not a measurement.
{"material": "amorphous SiO₂/largely crystalline HfO₂ with an oxide layer of 75% Ge and 25% Dy", "family": "dipole layers between amorphous silica and largely crystalline hafnia", "design": {"dopant": "Dy", "codopant": "Ge", "share": 75}, "added_cations_1e14_per_cm2": {"Dy": 1.81, "Ge": 5.44}, "method": "Learned potentials made this structure. NEP89 quenched the two films, and PET-MAD relaxed them, and then, with every mass set to 25 u, melted the middle of the stack at 5000 K, held it at 3200 K for 4.5 ps, cooled it to 1400 K in 9 ps and then to 100 K, and relaxed it. r²SCAN in our DFT code at 500 eV (PAW, Γ point, dipole correction) then relaxed it for up to 12 steps, towards 0.12 eV/Å. Atoms tagged 0 stayed where the potentials put them, and those tagged 2 moved as one body. The undoped stacks' and crystalline oxides' values were calculated beforehand in our DFT code, with the same PAW files. A threshold shift is the vacuum step of a blank, which is the same stack with a layer of HfO₂, less this stack's. The learned potential is poor for open 4f shells, so it melted Y in place of Dy, and only the DFT relaxation tells the two apart. There Dy is trivalent, with its 4f electrons held in the core, so their levels are left out of the gap.", "check_against_measurements": "This method missed its check: for six elements, differences between mean shifts were 0.32 V off, where 0.25 was allowed and predicting no change gives 0.44. That supports a large change's direction, and not its size. The other quantities are unchecked. Measured with Dy alone, in other stacks: about −0.25 V from a 1 nm cap, of which an unknown share reached the interface (Van Elshocht et al., Journal of Vacuum Science and Technology B 27, 209, 2009). No measured shift was compared for Ge.", "limits": "There is no silicon channel, gate metal or fixed charge, and the layer was put at the interface by hand. The potentials have no explicit long-range electrostatics. PET-MAD's energies favour large dipoles more than r²SCAN's do, so it probably exaggerates differences between layers. The slab's free faces can set its gap. The melt's height is fixed by an assumed volume for each oxide, which the added thickness mostly repeats.", "note": "This is one small glass. Its step scatters from glass to glass by 0.6 to 1.2 V, depending on the layer, so only the mean of many is a prediction. A state's shares are as our DFT code divides it among the atoms, and another division would give other shares.", "caution": "Some of these results are doubtful; see the notes after them.", "zero_of_the_shifts": "The blank only adds HfO₂ to HfO₂, which should shift nothing, yet its vacuum step lies 0.26 ± 0.05 V from that of the stack with no layer, for an unknown cause. So the zero of these shifts is unsure by about that much, and those from the blank were mostly more negative than the measured ones. This layer's mean shift is negative from the blank and positive from the stack with no layer, so the calculation doesn't show which way it moves a threshold.", "threshold_shift_of_all_cells_V": {"mean": -0.14, "standard_error": 0.072, "cells": 127, "mean_from_the_stack_with_no_layer": 0.128}, "r2SCAN": {"vacuum_step_hafnia_less_silica_eV": -0.376, "slab_gap_eV": 3.429, "highest_filled_state_shares": {"O": 0.95, "Si": 0.0, "Hf": 0.05, "Ge": 0.0, "Dy": 0.0}, "lowest_empty_state_shares": {"O": 0.59, "Si": 0.04, "Hf": 0.03, "Ge": 0.33, "Dy": 0.0}, "threshold_shift_V": -1.007, "largest_force_left_eV_per_angstrom": 0.109, "dopants": {"Dy": {"effective_coordination_number": 5.28, "oxygen_bond_angstrom": 2.246, "share_of_its_oxygens_on_Si": 0.0, "share_of_its_oxygens_on_Hf": 0.78}, "Ge": {"effective_coordination_number": 3.95, "oxygen_bond_angstrom": 1.759, "share_of_its_oxygens_on_Si": 0.2, "share_of_its_oxygens_on_Hf": 0.6}}, "Si_O_Si_bridges": 45, "oxygens_on_one_Si": 6, "O_O_bonds": 0}, "structure_from_the_learned_potentials": {"cell_angstrom": [10.5, 10.5, 29.0], "elements": "O O O O O O O O Si O Si O O O Si O Si O O Si O Si O O Si Si Si O O O Si O O O Si O Si O O O Si O O O O O O O O Si Si Si Si O Si O O O O Si O O Si O Si O Si O O O Si Si Hf O O Hf Hf O O O O Hf O O O O O Hf O Hf O O O O Hf O O Hf O Hf O Hf O O O O O O Hf O O O O Hf Hf Hf O Hf O O Hf O O O Hf O Hf O O O Hf Hf O O Hf O Hf O O O Hf O Hf O O O Ge O Dy O O O Dy O Ge Ge O O O O O Ge O O Ge Ge O", "tags": "00101010110110110010100000011110010101010110100010100010111100111010101121212222121221211112112121121212221122221211212211212212212211211112121111111111111111111111111", "positions_angstrom": [[5.346, 7.885, 5.425], [6.791, 5.822, 5.825], [5.854, 0.251, 9.953], [0.037, 2.566, 6.641], [4.718, 5.92, 10.734], [3.437, 4.273, 8.06], [0.488, 9.197, 10.717], [1.665, 0.792, 5.672], [3.941, 7.35, 11.015], [7.393, 2.242, 10.061], [1.586, 2.216, 6.435], [7.004, 5.071, 9.46], [2.438, 7.39, 11.574], [2.336, 8.826, 7.171], [7.376, 0.711, 9.464], [1.76, 3.392, 9.909], [7.77, 0.373, 6.273], [4.191, 5.452, 5.801], [6.465, 4.195, 11.797], [1.474, 7.513, 7.647], [5.627, 1.84, 11.968], [8.383, 5.905, 6.095], [7.542, 0.557, 7.869], [5.347, 9.317, 7.621], [9.937, 8.491, 5.885], [5.214, 8.133, 8.736], [2.143, 9.734, 5.81], [0.327, 3.94, 11.953], [4.992, 8.159, 11.954], [3.869, 8.174, 9.609], [9.992, 10.455, 11.062], [5.153, 6.782, 7.82], [8.458, 3.424, 7.96], [2.086, 2.331, 12.411], [2.932, 2.97, 8.874], [3.736, 0.186, 11.765], [5.375, 6.476, 6.223], [8.839, 8.091, 13.932], [8.534, 5.994, 7.72], [6.13, 8.233, 14.462], [9.028, 3.075, 6.462], [7.319, 9.342, 12.185], [9.464, 4.86, 10.112], [8.937, 9.77, 5.974], [10.497, 6.716, 11.526], [9.098, 7.178, 5.348], [3.725, 9.862, 5.369], [1.899, 6.135, 6.868], [8.67, 10.445, 10.108], [8.52, 4.809, 8.83], [6.544, 8.175, 11.425], [2.922, 4.879, 6.629], [5.168, 9.394, 5.992], [10.449, 7.977, 7.339], [8.415, 9.538, 13.414], [0.84, 8.941, 5.106], [6.475, 8.214, 9.77], [0.239, 1.391, 10.811], [9.627, 10.33, 12.637], [1.078, 2.715, 11.195], [6.382, 10.398, 5.559], [2.355, 1.893, 7.821], [1.057, 7.674, 10.741], [4.008, 2.141, 9.813], [6.938, 2.682, 11.561], [8.192, 1.866, 5.765], [4.747, 1.091, 10.834], [2.261, 3.598, 5.837], [1.391, 7.183, 9.233], [8.988, 4.465, 5.61], [9.902, 5.236, 11.634], [6.306, 5.48, 10.849], [3.997, 2.441, 23.469], [4.677, 8.195, 16.532], [2.708, 4.194, 23.839], [5.59, 7.318, 18.203], [1.332, 4.193, 22.369], [0.209, 9.443, 22.073], [7.989, 5.936, 21.879], [7.984, 9.438, 21.878], [10.242, 2.472, 14.354], [3.994, 9.441, 23.47], [3.729, 6.19, 14.671], [5.462, 5.942, 22.072], [5.148, 7.691, 23.89], [9.304, 4.106, 19.796], [2.735, 9.441, 21.887], [6.174, 9.733, 16.013], [1.857, 9.687, 18.023], [7.951, 7.0, 15.362], [4.952, 3.39, 16.074], [7.953, 7.69, 23.831], [7.109, 0.765, 20.144], [6.788, 4.253, 20.344], [1.331, 7.694, 22.371], [1.53, 7.834, 20.275], [2.703, 0.691, 23.841], [2.712, 9.394, 19.776], [1.389, 0.707, 20.25], [3.999, 5.941, 23.467], [8.428, 2.898, 17.548], [6.583, 4.193, 22.364], [7.311, 8.147, 16.838], [10.394, 7.694, 23.894], [5.15, 4.192, 23.892], [2.705, 7.694, 23.843], [8.243, 2.401, 12.467], [6.151, 9.413, 18.612], [9.242, 9.441, 23.462], [2.739, 5.945, 21.886], [0.212, 2.443, 22.073], [5.458, 9.443, 22.074], [5.004, 0.535, 14.578], [9.244, 2.442, 23.463], [5.536, 0.88, 18.676], [2.489, 2.242, 19.742], [5.145, 0.692, 23.894], [3.741, 1.845, 16.047], [7.952, 0.694, 23.827], [10.392, 0.692, 23.891], [8.703, 1.484, 16.109], [9.489, 9.842, 18.835], [7.955, 4.194, 23.84], [6.992, 7.549, 20.121], [6.575, 0.693, 22.362], [7.986, 2.45, 21.879], [7.846, 9.369, 19.718], [0.215, 5.944, 22.078], [10.397, 4.191, 23.893], [2.955, 2.429, 17.792], [1.329, 0.693, 22.369], [9.244, 5.94, 23.465], [7.213, 0.636, 17.056], [7.896, 10.461, 14.684], [6.578, 7.693, 22.361], [4.077, 7.945, 19.45], [6.767, 4.085, 16.774], [3.336, 8.822, 13.993], [4.604, 0.323, 17.01], [2.737, 2.439, 21.887], [8.23, 5.759, 19.785], [5.46, 2.443, 22.074], [7.886, 2.778, 19.652], [1.848, 4.079, 20.179], [4.299, 5.746, 18.038], [9.395, 5.852, 16.182], [8.867, 3.465, 13.691], [7.875, 3.159, 15.086], [2.635, 6.087, 19.56], [1.512, 5.974, 17.528], [10.402, 8.285, 16.61], [9.615, 6.864, 18.893], [3.186, 5.024, 16.324], [6.108, 2.754, 18.461], [10.414, 6.668, 17.346], [0.201, 9.733, 17.554], [8.974, 5.092, 13.01], [3.979, 0.734, 19.877], [6.645, 5.553, 15.433], [2.435, 0.836, 14.5], [2.31, 3.286, 15.199], [4.47, 7.707, 14.792], [7.013, 5.657, 18.122], [10.406, 0.637, 16.56], [1.487, 2.3, 14.053], [3.745, 10.434, 13.526], [7.124, 6.667, 11.634]]}, "structure_after_r2SCAN": {"cell_angstrom": [10.5, 10.5, 29.0], "elements": "O O O O O O O O Si O Si O O O Si O Si O O Si O Si O O Si Si Si O O O Si O O O Si O Si O O O Si O O O O O O O O Si Si Si Si O Si O O O O Si O O Si O Si O Si O O O Si Si Hf O O Hf Hf O O O O Hf O O O O O Hf O Hf O O O O Hf O O Hf O Hf O Hf O O O O O O Hf O O O O Hf Hf Hf O Hf O O Hf O O O Hf O Hf O O O Hf Hf O O Hf O Hf O O O Hf O Hf O O O Ge O Dy O O O Dy O Ge Ge O O O O O Ge O O Ge Ge O", "tags": "00101010110110110010100000011110010101010110100010100010111100111010101121212222121221211112112121121212221122221211212211212212212211211112121111111111111111111111111", "positions_angstrom": [[5.346, 7.885, 5.425], [6.791, 5.822, 5.825], [5.9, 0.25, 9.945], [0.037, 2.566, 6.641], [4.76, 5.917, 10.779], [3.437, 4.273, 8.06], [0.56, 9.177, 10.608], [1.665, 0.792, 5.672], [4.002, 7.359, 11.044], [7.435, 2.238, 10.058], [1.586, 2.216, 6.435], [7.003, 5.048, 9.452], [2.494, 7.41, 11.583], [2.336, 8.826, 7.171], [7.417, 0.714, 9.462], [1.777, 3.438, 9.894], [7.77, 0.373, 6.273], [4.191, 5.452, 5.801], [6.548, 4.19, 11.81], [1.474, 7.513, 7.647], [5.665, 1.854, 11.945], [8.383, 5.905, 6.095], [7.542, 0.557, 7.869], [5.347, 9.317, 7.621], [9.937, 8.491, 5.885], [5.214, 8.133, 8.736], [2.143, 9.734, 5.81], [0.318, 3.88, 11.919], [5.087, 8.179, 11.933], [3.894, 8.172, 9.63], [10.088, 10.451, 10.955], [5.153, 6.782, 7.82], [8.458, 3.424, 7.96], [2.176, 2.318, 12.34], [2.932, 2.97, 8.874], [3.818, 0.138, 11.739], [5.375, 6.476, 6.223], [9.076, 8.048, 13.756], [8.534, 5.994, 7.72], [6.4, 8.15, 14.338], [9.028, 3.075, 6.462], [7.464, 9.326, 12.096], [9.472, 4.877, 10.103], [8.937, 9.77, 5.974], [10.58, 6.687, 11.498], [9.098, 7.178, 5.348], [3.725, 9.862, 5.369], [1.899, 6.135, 6.868], [8.746, 10.452, 10.034], [8.52, 4.809, 8.83], [6.632, 8.169, 11.388], [2.922, 4.879, 6.629], [5.168, 9.394, 5.992], [10.449, 7.977, 7.339], [8.602, 9.494, 13.297], [0.84, 8.941, 5.106], [6.504, 8.203, 9.734], [0.342, 1.375, 10.69], [9.777, 10.336, 12.531], [1.134, 2.696, 11.164], [6.382, 10.398, 5.559], [2.355, 1.893, 7.821], [1.125, 7.66, 10.722], [4.014, 2.13, 9.801], [6.999, 2.671, 11.566], [8.192, 1.866, 5.765], [4.785, 1.09, 10.817], [2.261, 3.598, 5.837], [1.442, 7.144, 9.219], [8.988, 4.465, 5.61], [9.951, 5.228, 11.618], [6.345, 5.464, 10.862], [4.577, 2.398, 23.363], [5.05, 8.151, 16.473], [3.288, 4.151, 23.733], [6.056, 7.248, 18.084], [1.911, 4.15, 22.263], [0.789, 9.4, 21.966], [8.569, 5.893, 21.772], [8.564, 9.395, 21.772], [10.455, 2.42, 14.271], [4.574, 9.398, 23.363], [4.047, 6.108, 14.602], [6.042, 5.899, 21.965], [5.728, 7.648, 23.784], [9.813, 4.076, 19.623], [3.315, 9.398, 21.78], [6.539, 9.675, 15.899], [2.355, 9.714, 17.891], [8.259, 6.881, 15.182], [5.282, 3.271, 15.993], [8.533, 7.647, 23.724], [7.659, 0.699, 20.028], [7.323, 4.212, 20.233], [1.911, 7.651, 22.264], [2.032, 7.804, 20.151], [3.283, 0.648, 23.734], [3.204, 9.355, 19.654], [1.914, 0.668, 20.148], [4.579, 5.898, 23.361], [8.847, 2.836, 17.442], [7.162, 4.15, 22.258], [7.695, 8.062, 16.65], [10.974, 7.651, 23.788], [5.73, 4.149, 23.785], [3.285, 7.651, 23.736], [8.331, 2.377, 12.43], [6.665, 9.326, 18.514], [9.822, 9.398, 23.355], [3.319, 5.902, 21.779], [0.792, 2.4, 21.967], [6.038, 9.4, 21.968], [5.233, 0.422, 14.473], [9.824, 2.399, 23.356], [6.062, 0.792, 18.59], [3.004, 2.202, 19.646], [5.725, 0.65, 23.787], [4.066, 1.742, 15.968], [8.532, 0.651, 23.72], [10.972, 0.649, 23.784], [9.082, 1.441, 16.027], [9.985, 9.833, 18.664], [8.535, 4.152, 23.733], [7.517, 7.499, 20.033], [7.155, 0.65, 22.255], [8.566, 2.407, 21.772], [8.383, 9.302, 19.598], [0.794, 5.901, 21.972], [10.976, 4.148, 23.786], [3.299, 2.404, 17.676], [1.909, 0.65, 22.262], [9.824, 5.897, 23.358], [7.629, 0.547, 16.959], [8.14, 10.41, 14.575], [7.158, 7.65, 22.254], [4.565, 7.891, 19.326], [7.085, 3.999, 16.74], [3.546, 8.723, 14.03], [5.054, 0.311, 16.941], [3.317, 2.396, 21.781], [8.729, 5.724, 19.667], [6.039, 2.4, 21.967], [8.409, 2.732, 19.558], [2.373, 4.041, 20.092], [4.756, 5.657, 17.907], [9.8, 5.883, 16.01], [9.057, 3.404, 13.628], [8.121, 3.079, 15.049], [3.102, 6.035, 19.444], [1.916, 5.918, 17.432], [10.962, 8.274, 16.445], [10.033, 6.896, 18.718], [3.557, 4.907, 16.248], [6.559, 2.692, 18.411], [10.846, 6.668, 17.179], [0.704, 9.726, 17.387], [9.064, 5.079, 13.022], [4.48, 0.68, 19.75], [6.923, 5.477, 15.407], [2.647, 0.752, 14.426], [2.607, 3.211, 15.109], [4.756, 7.636, 14.763], [7.469, 5.589, 18.04], [10.828, 0.614, 16.386], [1.718, 2.226, 14.024], [3.925, 10.317, 13.487], [7.198, 6.657, 11.594]]}, "notes_on_the_results": {"known_limit": "Where our DFT code holds a lanthanide's 4f shell in the core, it uses pslibrary's PAW files with an added f projector. That projector was set by agreement with VASP, so a repeat in VASP isn't wholly independent. "}, "run_times": ["melt and quench of 2 cells with the learned potential PET-MAD, 64 runs (167 atoms): 2,056 to 4,812 s each on 4 vCPUs (AMD EPYC, Intel Xeon).", "r²SCAN relaxation in our DFT code, 127 runs (167 atoms): 103 to 2,742 s each on 16 vCPUs (AMD EPYC, Intel Xeon).", "HSE06 single point in our DFT code, 4 runs (167 atoms): 572 to 2,752 s each on 16 vCPUs (AMD EPYC, Intel Xeon)."]}